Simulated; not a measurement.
{"formula": "Ba3SmInS6", "space_group": "R-3c", "property": "lattice thermal conductivity", "of": {"temperature_K": 300}, "method": {"name": "the phonons' Boltzmann equation with three-phonon, four-phonon and isotope scattering, and wave-like tunnelling between branches, on forces from r²SCAN+rVV10", "program": "Our DFT code, phono3py 4.13 and FourPhonon 1.3, with our own scripts for the force constants", "known_error": "In our test of r²SCAN near 300 K on 44 crystals that are bonded in three dimensions, it lay typically 13% above single crystals' measured values and 50% above polycrystals', and one in ten was off by a factor of 2."}, "notes": ["The conductivity is a mean over directions, for the perfect lattice as it is at 0 K, whether or not that survives to this temperature.", "The force constants were fitted to the forces in 64 randomly displaced supercells, with Born charges found by perturbation theory in our DFT code with r²SCAN.", "The strongest bonds set the cubic forces' share, which says little of a loosely held atom.", "The carriers' medians are weighted by the heat that each mode carries, and that of the free path needn't be the product of the other two. These medians follow whichever modes still carry the heat, so more scattering can raise them.", "Branches are counted from the lowest at each wavevector.", "The phonons' mesh has 375 wavevectors, and a listed mode's share of the heat is that of all its equivalent wavevectors together. The modes nearest Γ also stand for the longer waves that the mesh misses, so their shares, and those of the lowest frequencies, depend on the mesh.", "Tunnelling between branches is in the conductivity, and is left out of the shares of the heat and of the medians.", "The 4f levels of Sm, which scatter phonons and hold heat in a real crystal, are left out.", "Wavevectors q are in the reciprocal axes of the conventional cell.", "Our tests of these vibrations against measurement had no crystal with a partly filled 4f shell in the core.", "The remaining notes are on the crystal's structure and ground state.", "Sm is calculated as trivalent, with its 4f electrons held in the core, so their moment and levels are left out. Its PAW file is pslibrary's, regenerated with an added f projector that was set by agreement with VASP.", "Sm's empty 4f level may really lie below the conduction band, and narrow the gap.", "The gap in r²SCAN+rVV10 is usually too narrow, unless a real 4f level lies inside it."], "values": {"conductivity_W_per_m_K": 1.9, "conductivity_by_axis_W_per_m_K": {"a": 1.7, "b": 1.7, "c": 2.5}, "isotopically_pure_conductivity_W_per_m_K": 1.9, "conductivity_in_100_nm_grains_W_per_m_K": 1.3, "conductivity_by_axis_within_one_100_nm_grain_W_per_m_K": {"a": 1.2, "b": 1.2, "c": 1.7}, "frequency_below_which_heat_is_carried_in_100_nm_grains_cm-1": {"50%": 47, "90%": 160}, "percent_of_heat_by_the_lowest_three_branches_in_100_nm_grains": 64, "lattice_thermal_diffusivity_mm2_per_s": 1.3, "isochoric_heat_capacity_MJ_per_m3_K": 1.46, "heat_carriers": {"median_free_path_nm": 35, "median_speed_km_per_s": 2.4, "median_lifetime_ps": 13, "percent_of_heat_capacity_that_carries_half_the_heat": 0.51}, "frequency_below_which_heat_is_carried_cm-1": {"50%": 35, "90%": 125}, "percent_of_heat_by_frequency_cm-1": {"0 to 25": 28, "25 to 50": 40, "50 to 75": 15, "75 to 100": 4, "100 to 125": 3, "125 to 150": 3, "150 to 175": 1, "175 to 200": 1, "200 to 225": 3, "over 225": 2}, "percent_of_heat_by_branch": {"1": 21, "2": 26, "3": 29, "4": 2, "5": 2, "6": 1, "7 to 66": 20}, "modes_that_carry_the_most_heat": [{"branch": 3, "at": "q = (1/5, 0, 0)", "equivalent_wavevectors": 6, "frequency_cm-1": 27, "speed_km_per_s": 4.2, "lifetime_ps": 30, "percent_of_heat": 6.8}, {"branch": 3, "at": "q = (0, 0, 1/5)", "equivalent_wavevectors": 2, "frequency_cm-1": 24, "speed_km_per_s": 4.9, "lifetime_ps": 71, "percent_of_heat": 5.4}, {"branch": 1, "at": "q = (1/5, 0, 0)", "equivalent_wavevectors": 6, "frequency_cm-1": 15, "speed_km_per_s": 2.4, "lifetime_ps": 51, "percent_of_heat": 3.8}, {"branch": 2, "at": "q = (1/5, 0, 0)", "equivalent_wavevectors": 6, "frequency_cm-1": 15, "speed_km_per_s": 2.4, "lifetime_ps": 49, "percent_of_heat": 3.5}, {"branch": 3, "at": "q = (1/5, 0, 1/5)", "equivalent_wavevectors": 6, "frequency_cm-1": 35, "speed_km_per_s": 4.2, "lifetime_ps": 20, "percent_of_heat": 3.5}, {"branch": 2, "at": "q = (0, 1/5, 1/5)", "equivalent_wavevectors": 6, "frequency_cm-1": 22, "speed_km_per_s": 2.6, "lifetime_ps": 48, "percent_of_heat": 3.4}, {"branch": 2, "at": "q = (1/5, 0, 1/5)", "equivalent_wavevectors": 6, "frequency_cm-1": 21, "speed_km_per_s": 2.6, "lifetime_ps": 44, "percent_of_heat": 3.1}, {"branch": 3, "at": "q = (0, 1/5, 1/5)", "equivalent_wavevectors": 6, "frequency_cm-1": 34, "speed_km_per_s": 4.1, "lifetime_ps": 17, "percent_of_heat": 2.9}], "heat_capacity_weighted_anharmonic_linewidth_percent_of_frequency": 2.8, "cubic_forces_at_classical_thermal_displacements_percent_of_harmonic": 18, "four_phonon_percent_of_heat_carrying_phonons_scattering": 4, "tunnelling_percent_of_conductivity": 12}, "structure": {"cell": {"a": 12.119, "c": 13.909}, "sites": [["Ba", "18e", 0.38, 0, 0.25], ["Sm", "6a", 0, 0, 0.25], ["In", "6b", 0, 0, 0], ["S", "36f", 0.0271, 0.1847, 0.3847]], "relaxed_in": "r²SCAN+rVV10", "starting_structure": "a measured one from the Crystallography Open Database"}, "ground_state": {"method": "r²SCAN+rVV10", "program": "our DFT code", "energy_above_hull_meV_per_atom": 0, "magnetic_order_without_4f_moments": "none"}, "notes_on_the_results": {"notes": ["The conductivity would be 4% higher without four-phonon scattering, and unchanged in the relaxation-time approximation.", "Our own correction for the longest sound waves, which phono3py's mesh samples poorly, gives 14% of the conductivity.", "The grains' walls are taken to scatter every phonon. The conductivity in grains includes 0.22 W/(m K) of tunnelling, which was calculated again with the walls' scattering added to the modes' widths. The values by axis within one grain include tunnelling.", "Tunnelling isn't calculated again for the mean values without four-phonon scattering and with one isotope of each element, but is held at 0.22 W/(m K).", "By the fitted force constants, the lowest optical mode at Γ is 61 cm⁻¹, with 49% of its kinetic energy on Sm, 35% on Ba and 16% on S; and the lowest mode of the waves that double the cell, at q = (1/2, 0, 1/2), is 43 cm⁻¹, moving the atoms mostly perpendicular to c, with 51% of its kinetic energy on Ba, 20% on Sm, 19% on S and 10% on In. A mode can be low because its atoms are heavy, so these shares needn't show which atom is held most loosely.", "A separate calculation of its harmonic spectrum, by frozen waves, found no imaginary mode at its own wavevectors."]}, "run_times": {"this_property": ["Drawing of randomly displaced supercells: 2 s on 4 vCPUs (AMD EPYC).", "Our DFT code, r²SCAN+rVV10 single point, 68 runs: from 12 s (88 atoms, 2 k-points) to 69 s (110 atoms, 2×2×2 k-mesh) on 16 vCPUs, summing to 27 min.", "Our DFT code, r²SCAN DFPT permittivity and Born charges with their ground state (22 atoms, 32 k-points, 144-point k-mesh for the field's response in a reduced basis): 3.9 min on 16 vCPUs (AMD EPYC).", "phono3py and FourPhonon, phonon Boltzmann transport with three-phonon scattering and randomly sampled four-phonon processes, after a fit of force constants to given forces (22 atoms, 375 three-phonon q-points): 5.0 min on 16 vCPUs (AMD EPYC).", "Together these used 9.6 vCPU-hours."]}}